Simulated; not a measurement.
{"formula": "RbCuPdF5", "space_group": "Pnma", "property": "a calculation that gave no result", "of": {"calculation": "magnetocrystalline anisotropy", "settings": {"functional": "r2SCAN", "self-consistent": false}}, "method": {"name": "magnetocrystalline anisotropy, for the crystal as relaxed in r²SCAN+U (U = 3 eV on Cu)", "program": "dft"}, "notes": ["The remaining notes are on the crystal's structure and ground state.", "In our tests on five chlorides and bromides, the gap in r²SCAN with a U was up to 1.5 eV too narrow. We have tested no fluoride, whose gap may be several eV too narrow.", "r²SCAN+U can choose the wrong magnetic order, or give one to a crystal that really has none.", "Where Cu is beyond divalent, the gap and the moments can be false: r²SCAN with a U gave both to LaCuO₃, whose films are paramagnetic metals (Wang et al., arXiv:2504.07369, 2025)."], "structure": {"cell": {"a": 6.243, "b": 7.174, "c": 10.775}, "sites": [["Rb", "4c", 0.027, 0.25, 0.3511], ["Cu", "4a", 0, 0, 0], ["Pd", "4c", 0.1962, 0.25, 0.7], ["F", "4c", 0.0324, 0.25, 0.0641], ["F", "8d", 0.1693, 0.05, 0.8231], ["F", "8d", 0.2195, 0.057, 0.5678]], "relaxed_in": "r²SCAN+U (U = 3 eV on Cu)", "starting_structure": "a calculated one from the Materials Project"}, "ground_state": {"method": "r²SCAN+U", "program": "dft", "energy_above_hull_meV_per_atom": 12, "magnetic_order": "antiferromagnetic"}, "notes_on_the_results": {"notes": ["The anisotropy is not settled, since the spins' response to spin–orbit coupling could not be solved in second variation. Self-consistent runs, which don't need that response, weren't made."]}, "run_times": {"this_calculation": ["r²SCAN single point with force-theorem magnetic anisotropy, stopped by an error (32 atoms, 24 k-points, spin-polarised): 72 s on 16 vCPUs (AMD EPYC).", "r²SCAN single point, 2 runs (32 atoms, spin-polarised): 37 s (24 k-points) and 64 s (54 k-points) on 16 vCPUs (AMD EPYC).", "pymatgen, Ewald sums of magnetic dipoles: 1 s on 4 vCPUs (AMD EPYC).", "Together these used 46 vCPU-minutes."]}}